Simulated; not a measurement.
{"formula": "Rb3Sr2NpTe6", "space_group": "C2/m", "property": "refractive index and optical absorption", "method": {"name": "r²SCAN+rVV10 by independent particles, moved to HSE06's gap, without excitons, local fields, phonons or spin–orbit coupling", "program": "dft", "known_error": "We have no test on magnets, and in our tests on 54 other crystals with direct gaps over 1.2 eV, it missed the refractive index measured below the gap by 3% on average."}, "notes": ["In a magnet one shift for all transitions is crude, and those within an ion's own shell, which colour many such crystals, are missing. With Np, spin–orbit coupling could lower the edge by anything from almost nothing to about 1.2 eV, and no value from this spectrum is corrected for that. If p, d or f levels of Np and Te form a band edge, spin–orbit coupling mixes them, which can brighten a weak or forbidden transition, though not one that parity forbids. r²SCAN+rVV10 misplaces the f levels of Np, so the transitions from or to them are unreliable.", "Spin–orbit coupling, which is left out, splits a partly filled f shell, and may change the gap and this spectrum markedly.", "The onsets share the error of HSE06's gap. We have no test on such magnets, and in our tests on four magnetic dioxides of actinides HSE06 missed the measured gap by 0.3 eV on average.", "The remaining notes are on the crystal's structure and ground state.", "A partly filled 5f shell has several states in r²SCAN, and a calculation can end in one that is up to 0.1 eV per atom above the lowest, with another gap and another ranking of the magnetic orders.", "The ground state's moments on neptunium are the spins alone, without the orbital moments that spin–orbit coupling brings. The real moments on neptunium, and their order, may be quite different, or they may vanish.", "Spin–orbit coupling, which is left out, splits the 5f bands of neptunium, and may change the band gap markedly.", "r²SCAN+rVV10 can choose the wrong magnetic order, or give one to a crystal that really has none."], "caution": "The crystal's structure or ground state is in some doubt; see the notes after the results.", "values": {"refractive_index_at_long_wavelengths": 2.77, "electronic_permittivity": 7.69, "refractive_index_at_589_nm": 2.25, "refractive_index_at_589_nm_by_polarisation": {"at 5° from a": 1.82, "along b": 2.31, "nearly perpendicular to the ab plane": 2.7}, "birefringence_at_long_wavelengths": 0.321, "birefringence_at_589_nm": 0.884, "abbe_number": null, "onset_of_direct_absorption_at_1_per_μm_eV": 0.85, "onset_above_band_gap_eV": 0.28, "onset_of_direct_absorption_at_10_per_μm_eV": 1.08, "direct_absorption_at_589_nm_per_μm": 21, "efficiency_of_an_ideal_solar_cell_0.5_μm_thick_by_direct_absorption_percent": 14.7}, "structure": {"cell": {"a": 8.078, "b": 13.955, "c": 8.911, "beta": 107.5}, "sites": [["Rb", "2a", 0, 0, 0], ["Rb", "4g", 0, 0.3246, 0], ["Sr", "4h", 0, 0.1654, 0.5], ["Np", "2d", 0, 0.5, 0.5], ["Te", "4i", 0.2664, 0, 0.7123], ["Te", "8j", 0.2223, 0.3461, 0.7086]], "relaxed_in": "r²SCAN+rVV10", "starting_structure": "a calculated one from the Alexandria database"}, "ground_state": {"method": "r²SCAN+rVV10", "program": "dft", "energy_above_hull_meV_per_atom": 67, "magnetic_order": "antiferromagnetic"}, "notes_on_the_results": {"notes": ["Every transition is moved up by 0.32 eV, which makes the least direct gap 0.74 eV, as in HSE06. The band gap in HSE06 is 0.57 eV, and without phonons nothing is absorbed between the two.", "The transition across r²SCAN+rVV10's least direct gap is forbidden or nearly so: its Kane energy 2|p|²/m is under 0.01 eV. The first transition at that point whose mean Kane energy is 1 eV or more lies 2.44 eV higher.", "The polarisations' onsets lie close together: their spread, from where one reaches 1 per μm to where all do, is 0.06 eV.", "Up to 8 eV, the mean ε₂, smoothed by 0.1 eV, has peaks of 6.9 at 1.3 eV, 4.5 at 2.0 eV, 4.4 at 4.3 eV and 7.1 at 6.6 eV.", "Light of 589 nm lies above the direct gap, so the index there is the real part of a complex one, which we haven't tested and which can change fast with the wavelength. The mean index doesn't rise from 656 nm to 486, where it is 2.78 and 1.98, so it has no Abbe number.", "Sunlight (AM1.5G) offers 63.7 mA/cm² above the band gap of 0.57 eV, of which a film 500 nm thick on a mirror, with no reflection at its front, absorbs 53.2 by direct transitions. With only the radiative loss of a perfect absorber with that gap, a film's efficiency would be 14.7%.", "The remaining notes are on the crystal's structure and ground state.", "In r²SCAN+rVV10, a gap as narrow as this crystal's is often half the real one, or less."]}, "run_times": {"this_property": ["HSE06 single point with band energies, 2 runs (24 atoms, 9 k-points, bands at 9 k-points, spin-polarised): 24 to 46 min each on 32 vCPUs (Intel Xeon).", "PBEsol+U single point, 2 runs (24 atoms, 4 k-points, spin-polarised): 53 s to 3.9 min each on 4 vCPUs (Intel Xeon).", "PBEsol+U single point (24 atoms, 4 k-points, spin-polarised): 2.7 min on 16 vCPUs (Intel Xeon).", "PBEsol+U search for the lowest filling of the orbitals (24 atoms, 4 k-points, spin-polarised, light settings): 2.9 min on 4 vCPUs (Intel Xeon).", "r²SCAN+rVV10 single point with independent-particle optics, 2 runs (24 atoms, 48 k-points, spin-polarised): 5.2 min (1 k-point for the optics, 77 empty bands) and 1.9 h (203 empty bands, k·p interpolation between the k-points) on 16 vCPUs (Intel Xeon).", "Together these used 70 vCPU-hours."]}}